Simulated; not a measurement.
{"formula": "Sc6PoO12", "space_group": "R-3", "property": "spin–orbit splittings at the band edges", "method": {"name": "r²SCAN with spin–orbit coupling", "program": "dft", "known_error": "In our tests on 11 semiconductors with no atom heavier than tellurium, r²SCAN's split-off energies were typically 5% under the measured ones (in Carrier and Wei, arXiv:cond-mat/0403409), while its gaps are usually too narrow, and its spin splittings have had only one test against measurement (Sakano et al., arXiv:1205.3005)."}, "notes": ["The bands, and so the gap, were made self-consistent with spin–orbit coupling, with no atom moved.", "The crystal has an inversion, which with time reversal keeps every level twofold, so no band's spins are split.", "The remaining notes are on the crystal's structure and ground state.", "Nearly all the compounds of Po from which the hull is built are copies of like elements' compounds, so a missing competing phase is likelier than usual."], "caution": "The crystal's structure or ground state is in some doubt; see the notes after the results.", "values": {"r²SCAN_gap_without_the_coupling_eV": 2.37, "r²SCAN_gap_with_the_coupling_eV": 2.41, "valence_top_at": "Γ", "conduction_bottom_at": "Γ", "valence_spin_splitting_meV": 0, "valence_spin_splitting_coefficient_α_eV_Å": 0, "conduction_spin_splitting_meV": 0, "conduction_spin_splitting_coefficient_α_eV_Å": 0}, "structure": {"cell": {"a": 9.371, "c": 8.793}, "sites": [["Sc", "18f", 0.0301, 0.2456, 0.6379], ["Po", "3a", 0, 0, 0], ["O", "18f", 0.0238, 0.195, 0.8787], ["O", "18f", 0.0234, 0.2153, 0.3939]], "relaxed_in": "r²SCAN", "starting_structure": "a guess, made by putting other elements into another crystal's structure, with its cell estimated from like compounds, by learned potentials and a fit to DFT's volumes"}, "ground_state": {"method": "r²SCAN", "program": "dft", "energy_above_hull_meV_per_atom": 14, "magnetic_order": "none"}, "notes_on_the_results": {"notes": ["Without the coupling, neither edge is a threefold level that lies clear of the other bands, so no split-off energy is given.", "The remaining notes are on the crystal's structure and ground state.", "Spin–orbit coupling narrows the gap in r²SCAN little, if at all. In our tests on such compounds of Pb, Bi or Po, that gap was typically 20 to 30% narrower than HSE06's, which may itself be too wide."]}, "run_times": {"this_property": ["r²SCAN+SOC single point with band energies (19 atoms, 54 k-points, with a search for the band edges over many further k-points): 90 s on 16 vCPUs (AMD EPYC)."]}}